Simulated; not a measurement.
{"formula": "Na2LaAcS4", "space_group": "P2/m", "property": "effective masses", "method": {"name": "r²SCAN+rVV10 without spin–orbit coupling or phonons, as the bare bands' conductivity masses, averaged over each edge's carriers at 300 K", "program": "The DFT code and BoltzTraP2 26.3.1", "known_error": "In our tests against HSE06 with spin–orbit coupling, r²SCAN's mean masses were 8% off for the electrons of 12 semiconductors and 13% off for the holes of nine, which were mostly too light."}, "notes": ["A carrier's mass is the harmonic mean over directions.", "The distance to the next band is the least at one k-point, among the states within 0.1 eV of the edge.", "Coordinates of k are in the reciprocal axes of the conventional cell.", "The remaining notes are on the crystal's structure and ground state.", "The gap in r²SCAN+rVV10 is typically 20 to 30% too narrow, by our tests."], "structure": {"cell": {"a": 7.019, "b": 4.277, "c": 7.413, "beta": 110.63}, "sites": [["Na", "1a", 0, 0, 0], ["Na", "1f", 0, 0.5, 0.5], ["La", "1e", 0.5, 0.5, 0], ["Ac", "1g", 0.5, 0, 0.5], ["S", "2m", 0.2595, 0, 0.7595], ["S", "2n", 0.2558, 0.5, 0.2449]], "relaxed_in": "r²SCAN+rVV10", "starting_structure": "a calculated one from the Alexandria database"}, "values": {"electron_mass_mₑ": 0.68, "electron_masses_by_direction_mₑ": {"at 2° from [10−1]": 0.58, "along b": 0.74, "at 2° from [101]": 0.76}, "electron_density_of_states_mass_mₑ": 0.82, "effective_density_of_conduction_states_at_300_K_per_cm3": 1.9e+19, "conduction_bottom_at": "zone-boundary point k = (0.5, 0.5, −0.5)", "distance_to_the_next_conduction_band_eV": 0.07, "hole_mass_mₑ": 1.8, "hole_masses_by_direction_mₑ": {"normal to the bc plane": 1.3, "along c": 2.3, "along b": 2.3}, "hole_density_of_states_mass_mₑ": 6.2, "effective_density_of_valence_states_at_300_K_per_cm3": 3.9e+20, "valence_top_at": "near k = (0.06, 0.15, −0.06)", "distance_to_the_next_valence_band_eV": 0.01}, "ground_state": {"method": "r²SCAN+rVV10", "program": "dft", "energy_above_hull_meV_per_atom": 7, "magnetic_order": "none"}, "run_times": {"this_property": ["r²SCAN+rVV10 single point with band energies, 2 runs (8 atoms, 48 k-points): 8 s (bands at 1 k-point) and 30 s (bands at 72 k-points) on 4 vCPUs.", "r²SCAN+rVV10 single point with band energies, 4 runs (8 atoms, 48 k-points): from 9 s (bands at 287 k-points) to 21 s (bands at 320 k-points) on 16 vCPUs, summing to 55 s.", "BoltzTraP2, band interpolation and Boltzmann transport (8 atoms, 7 bands, 590 irreducible k-points): 6 s on 4 vCPUs (AMD EPYC).", "Together these used 18 vCPU-minutes."]}}